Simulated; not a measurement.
{"formula": "CdSnP2", "space_group": "I-42d", "property": "the electronic and static permittivities, Born charges and optical vibrations at Γ", "method": {"name": "the dielectric response, starting from the crystal as relaxed in r²SCAN+D3", "program": "our DFT code", "run_in": "r²SCAN+D3", "as_run": ["Our DFT code calculated the response to a field and the vibrations at Γ by perturbation theory in r²SCAN+D3, for the relaxed crystal. The k-mesh may be coarse for the vibrations. It wasn't refined further, since a small error in their forces would change the static permittivity by under 4%."], "by_quantity": ["birefringence: r²SCAN+D3, of the electrons alone, at long wavelengths; in size", "refractive index: r²SCAN+D3, of the electrons alone, at long wavelengths"], "in_general": "Perturbation theory gives the electronic permittivity and, except in most magnets, the Born charges. Where it can't take the ground state's functional, another stands in. Harmonic vibrations give the ions' part. Against measurements, r²SCAN's electronic permittivity was typically 5% off (HSE06's 2%), at worst 31% high or 66% low, and the top frequency 3%. Across 120 crystals, r²SCAN's static permittivity was typically 4% off below 20, and 21% above. Our DFT code gives the electrons' response and force constants. A repeat uses VASP. Our own scripts take slopes where runs give only forces or Berry phases, impose symmetry and sum rules, find the modes, and apply Gonze and Lee's formulas.", "caveats": ["In our tests r²SCAN's ε∞ was 7% above measurement in GaAs, but 29% in Cu₂O, whose band edge has d states."]}, "caution": "Some of these results are doubtful; see the notes after them.", "values": {"electronic_permittivity": 10.58, "static_permittivity": 13.2, "refractive_index": 3.253, "birefringence": 0.044, "lowest_optical_vibration_at_Γ_in_cm⁻¹": 58, "highest_vibration_at_Γ_without_the_longitudinal_shift_in_cm⁻¹": 352, "highest_vibration_at_Γ_with_the_longitudinal_shift_in_cm⁻¹": 362}, "structure": {"cell": {"a": 5.904, "c": 11.537}, "sites": [["Cd", "4a", 0, 0, 0], ["Sn", "4b", 0, 0, 0.5], ["P", "8d", 0.2572, 0.25, 0.125]], "relaxed_in": "r²SCAN+D3", "starting_structure": "a calculated one from the Materials Project"}, "notes_on_the_results": {"notes": ["Our DFT code calculated the response to a field and the vibrations at Γ by perturbation theory in r²SCAN+D3, for the relaxed crystal. The k-mesh may be coarse for the vibrations. It wasn't refined further, since a small error in their forces would change the static permittivity by under 4%.", "Electronic permittivity ε∞, with the ions held: 10.48 in the plane of a and b and 10.77 along c, with a mean of 10.58. Well below the gap and above the vibrations, the mean gives a refractive index of 3.253, and the birefringence is 0.044, with the higher index for a field along c. In r²SCAN+D3, whose gaps are usually too narrow, the least direct gap is only 0.86 eV, so the index and the figures that follow from it may be too large. In our tests r²SCAN's ε∞ was 7% above measurement in GaAs, but 29% in Cu₂O, whose band edge has d states.", "Born charges in e, as means over directions: Cd +2.04, Sn +2.68, P −2.36 (principal values −2.63, −2.26 and −2.20).", "Static permittivity, with the ions free and the cell held: 13.1 in the plane of a and b and 13.4 along c, with a mean of 13.2. Of the 2.65 that the ions add to the mean, 0.77 comes from the vibration at 313 cm⁻¹ (kinetic energy 79% P and 18% Sn), 0.74 from that at 278 cm⁻¹ (82% P and 12% Cd) and 0.67 from that at 281 cm⁻¹ (85% P and 13% Cd). The lowest vibration that adds 0.1 or more is at 148 cm⁻¹ (50% Sn and 47% Cd), and adds 0.13. The polar vibrations' mean frequency, weighted by what each adds and taken over inverse squares, is 276 cm⁻¹. That leaves out those under 148 cm⁻¹, which together add only 0.04.", "Optical vibrations at Γ, without the longitudinal shift, in cm⁻¹: 58* (×2), 75*, 77, 95* (×2), 148* (×2), 175, 278*, 281* (×2), 288, 301, 313* (×2), 332, 340* (×2), 341, 352*. Those marked * are infrared-active. The lowest one's kinetic energy is 71% Cd, 15% Sn and 13% P, and the highest one's 88% P and 12% Sn. With the field that a long polar wave brings, the highest frequency in any direction is 362 cm⁻¹."], "on_the_method": {"caveats": ["In r²SCAN+D3, whose gaps are usually too narrow, the least direct gap is only 0.86 eV, so the index and the figures that follow from it may be too large."]}}, "run_times": {"this_calculation": ["Our DFT code, r²SCAN+D3 DFPT Γ-point phonons, permittivity and Born charges with their ground state (8 atoms, 147 k-points, 256-point k-mesh for the field's response in a reduced basis): 4.9 min on 16 vCPUs (Intel Xeon).", "Our DFT code, r²SCAN+D3 DFPT permittivity and Born charges with their ground state (8 atoms, 432 k-points, 1,512-point non-uniform k-mesh for the field's response in a reduced basis): 8.1 min on 16 vCPUs (AMD EPYC).", "Together these used 3.5 vCPU-hours."]}}